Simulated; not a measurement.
{"title": "The binding of Ag–S pairs in Cu", "host": {"structure": "face-centred cubic", "space_group": "Fm-3m (225)", "sites_in_the_supercell": 108, "its_shortest_side_Å": 10.7}, "method": "Plane-wave PAW DFT in VASP 6.6.1, at 0 K and with no zero-point energy, in one periodic supercell of the ideal crystal. The learned potential PET-MAD proposed starts, and r²SCAN relaxed them. PBEsol and RPBE are single points on those structures, scaled to each one's own volume, and might themselves prefer others. All three share r²SCAN's corrections for a denser k-mesh and for elastic images. Relaxations were at a fixed lattice, at 420 eV on a 2×2×2 shifted mesh. The pairs' began shaken, and any symmetry that they nearly ended with was then made exact. The guests' values are from final single points at 500 eV, on a 4×4×4 shifted mesh, with Gaussian smearing of 0.2 eV extrapolated to none. The denser mesh is 6×6×6 shifted, with r²SCAN's density held, so VASP warns of its stress and forces, which aren't used. The potential relaxed 16 placings of the pair, and r²SCAN 3 of those: the nearest few, and the potential's lowest. So a lower form, or a bound one further apart, can have been missed. Sites are compared without the correction for images, with a replaced atom going to the bulk. No run with a guest had spin.", "definitions": "A binding energy is the total energy of the two lone guests' cells, less that of the pair's cell and the perfect one, so it's positive where they attract. It's corrected for each cell's elastic energy with its periodic images, by point dipoles in an anisotropic continuum, from r²SCAN's stresses and stiffness in all three methods. Each guest is on the site that r²SCAN found lowest for it alone, of those listed as tried, and may shift in a pair. Only the lowest place of each sort is given, and another, such as a second kind of void, can lie within 0.03 eV. The host lacks only the atoms that the guests replace. No further vacancy, antisite or third guest takes part, and nothing precipitates, though any of those may lie far lower. Spins are collinear, with no spin–orbit coupling. A relaxation volume is that by which the free crystal would swell, and a moment is that in the atom's own sphere. A guest's neighbours are the host's atoms up to 0.35 Å beyond its nearest. A lone guest's offset of under 0.1 Å from its site may only be left from a shaken start.", "lab_check": "Pairs of two substitutional guests narrowly missed one of our marks against measurements. For five first-neighbour pairs of In in Cu and Ag, measured by perturbed angular correlation (tabulated by Baumvol et al., Phys. Rev. B 22, 5115), r²SCAN's mean error is 0.032 eV, or 29% of their mean binding, where the mark was 30%. But its mean error in their differences is 78% of the mean difference, where the mark was 70%. The sign is right in those five, and in five of six others of In in Ag (measured by Sternik and Królas). The sixth, In–Mn, attracts in the lab, while r²SCAN finds next to no binding. No other host, and no non-metal guest, was checked.", "known_errors": "The cell's size is probably the largest error. Going from 108 to 256 atoms moved r²SCAN's binding energy of the closest pair by 0.004 eV (2%) for Al–Al in Cu and 0.005 (10%) for Cu–Cu in Al, but by 0.08 (48%) for Ti–O in Al, whose greatest fell by 0.06 (60%). So one of under about 0.1 eV may be the cell's, even where the methods agree. Relaxing at the coarser settings can leave 0.02 eV, which is 20% of a weak binding of 0.1 eV. In five cases, denser meshes moved r²SCAN's by up to 0.024 eV (at most 14% of a case's largest), and the other two methods', with the shared correction, by up to 0.04 (at most 42%). In two, a higher cutoff with harder datasets moved them by up to 0.008 eV (5%). Those tests moved a lone guest's relaxation volume by up to 1.3 Å³ (20%). A harder search with the same potential, from another seed, found no lower pair in 6 of 6 cases. All these tests were in Al or Cu, but for one of the self-consistent mesh in Mo. Halving the smearing moves a binding energy by 0.005 eV on average (5% of a weak one), and by up to 0.025. No second code has repeated these values.", "host's_volume_per_atom_Å³": {"r²SCAN": 11.39, "PBEsol": 11.31, "RPBE": 12.41}, "lone_guests_in_r²SCAN": {"Ag": {"site": "in place of Cu", "neighbours_Å": "12 Cu at 2.59", "off_its_site_Å": 0.0, "Bader_charge": -0.17, "relaxation_volume_Å³": 6.6, "principal_elastic_dipoles_eV": [6.7, 6.7, 6.7]}, "S": {"site": "in place of Cu", "other_sites_tried_eV_above_it": {"between the sites": 2.01}, "neighbours_Å": "2 Cu at 2.53, 1 Cu at 2.54, 2 Cu at 2.55, 2 Cu at 2.56, 2 Cu at 2.58, 1 Cu at 2.59, 2 Cu at 2.60", "off_its_site_Å": 0.05, "Bader_charge": -0.75, "relaxation_volume_Å³": 4.1, "principal_elastic_dipoles_eV": [4.2, 4.2, 4.2]}}, "pairs": [{"distance_Å": 2.79, "binding_energy_eV": {"r²SCAN": 0.045, "PBEsol": 0.019, "RPBE": 0.05}, "of_which_the_corrections_eV": {"for_images": 0.014, "to_the_densest_mesh": -0.003}, "r²SCAN": {"their_sites'_distance_Å": 2.53, "shared_neighbours": 0, "change_in_relaxation_volume_Å³": 0.4, "host's_largest_move_Å": 0.11, "Ag": {"neighbours_Å": "4 Cu at 2.59, 3 Cu at 2.60, 4 Cu at 2.61", "off_its_site_Å": 0.01, "Bader_charge": -0.11}, "S": {"neighbours_Å": "1 Cu at 2.35, 4 Cu at 2.45, 2 Cu at 2.57", "off_its_site_Å": 0.27, "Bader_charge": -0.74}}}, {"distance_Å": 3.59, "binding_energy_eV": {"r²SCAN": 0.025, "PBEsol": 0.017, "RPBE": 0.016}, "of_which_the_corrections_eV": {"for_images": 0.009, "to_the_densest_mesh": -0.003}, "r²SCAN": {"their_sites'_distance_Å": 3.57, "shared_neighbours": 4, "change_in_relaxation_volume_Å³": -0.2, "host's_largest_move_Å": 0.08, "Ag": {"neighbours_Å": "4 Cu at 2.58, 4 Cu at 2.60, 4 Cu at 2.61", "off_its_site_Å": 0.02, "Bader_charge": -0.18}, "S": {"neighbours_Å": "4 Cu at 2.56, 4 Cu at 2.57, 4 Cu at 2.58", "off_its_site_Å": 0.0, "Bader_charge": -0.76}}}, {"distance_Å": 4.38, "binding_energy_eV": {"r²SCAN": 0.001, "PBEsol": 0.008, "RPBE": 0.007}, "of_which_the_corrections_eV": {"for_images": 0.01, "to_the_densest_mesh": -0.001}, "r²SCAN": {"their_sites'_distance_Å": 4.37, "shared_neighbours": 2, "change_in_relaxation_volume_Å³": -0.3, "host's_largest_move_Å": 0.07, "Ag": {"neighbours_Å": "2 Cu at 2.58, 10 Cu at 2.59", "off_its_site_Å": 0.0, "Bader_charge": -0.17}, "S": {"neighbours_Å": "2 Cu at 2.53, 2 Cu at 2.55, 2 Cu at 2.56, 2 Cu at 2.57, 4 Cu at 2.58", "off_its_site_Å": 0.01, "Bader_charge": -0.75}}}], "greatest_binding_energy_of_these_eV": {"r²SCAN": 0.045, "PBEsol": 0.019, "RPBE": 0.05}, "the_methods'_agreement": {"the_closest_form": "attracts in r²SCAN and RPBE; is within 0.02 eV of no binding in PBEsol", "each_method's_lowest_form": "attracts in r²SCAN and RPBE; is within 0.02 eV of no binding in PBEsol", "methods_that_prefer_another_form_than_r²SCAN's_by_over_0.02_eV": "none"}, "pairing_constant": {"about": "The number of pairs over the product of the lone guests' numbers, all three counted per host atom, in a dilute solution at equilibrium. It's summed over the listed forms that bind, each by its number of orientations, and has no vibrational or magnetic entropy, so it's good only to an order of magnitude at best. It's less sure where a lone guest rattles on its site, as F does in Cu, whose 24 orientations could as well count as one. The guests may not move fast enough to reach it.", "log10_at_100_°C": {"r²SCAN": 1.9, "PBEsol": 1.8, "RPBE": 2.0}, "log10_at_400_°C": {"r²SCAN": 1.8, "PBEsol": 1.7, "RPBE": 1.8}}, "atoms_near_r²SCAN's_lowest_pair_Å": "Ag 0.00 0.00 0.00; S 1.97 -1.97 0.00; Cu 3.63 -3.63 0.00; Cu 1.78 -3.60 1.82; Cu 1.78 -3.60 -1.82; Cu 3.60 -1.78 1.82; Cu 3.60 -1.78 -1.82; Cu 3.57 0.04 0.00; Cu -0.04 -3.57 0.00; Cu -1.84 0.01 1.83; Cu -0.01 1.84 1.83; Cu -1.84 0.01 -1.83; Cu -0.01 1.84 -1.83; Cu -1.84 1.84 0.00; Cu 1.82 1.86 0.00; Cu -1.86 -1.82 0.00; Cu 1.82 0.05 1.87; Cu 1.82 0.05 -1.87; Cu -0.05 -1.82 1.87; Cu -0.05 -1.82 -1.87", "run_times": ["a reference's energy against its size, by r²SCAN in VASP (1 atoms): 138 s on 32 vCPUs (AMD EPYC).", "a reference's energy against its size, by PBEsol in VASP (1 atoms): 50 s on 32 vCPUs (AMD EPYC).", "a reference's energy against its size, by RPBE in VASP (1 atoms): 55 s on 32 vCPUs (AMD EPYC).", "a relaxation by r²SCAN at the quick settings, in VASP, 10 runs (108 to 109 atoms): 539 to 5,120 s each on 32 vCPUs (AMD EPYC, Intel Xeon).", "the strained host, for its stiffness, by r²SCAN in VASP, 6 runs (1 atoms): 391 to 592 s each on 32 vCPUs (AMD EPYC).", "tests of the perfect cell for a distortion and a moment, by r²SCAN in VASP (108 atoms): 4,659 s on 32 vCPUs (AMD EPYC).", "a single point by r²SCAN at the final settings, and on a denser mesh with its density held, in VASP, 9 runs (108 to 109 atoms): 1,331 to 11,589 s each on 32 vCPUs (AMD EPYC, Intel Xeon).", "a search with the learned potential PET-MAD, 5 runs: 45 to 152 s each on 8 vCPUs (AMD EPYC, Intel Xeon).", "a single point by PBEsol at the final settings, in VASP, 6 runs (108 atoms): 366 to 2,213 s each on 32 vCPUs (AMD EPYC, Intel Xeon).", "a single point by RPBE at the final settings, in VASP, 6 runs (108 atoms): 449 to 3,473 s each on 32 vCPUs (AMD EPYC)."]}